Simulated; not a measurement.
{"film": "amorphous La₂O₃", "gas": "HCl", "bond": "La–O", "reaction": "La–O + HCl → La–Cl + H–O", "method": "Plane-wave PAW DFT in VASP 6.6.1, at Γ, in fixed periodic cells with one molecule and no spin. The learned potential PET-MAD, with D3(BJ), proposed paths from each bond's roomiest sides, chose the bonds that DFT repeats, and chose the optimiser's steps. r²SCAN+rVV10 converged every minimum and saddle on its own forces at 400 eV, and relaxed down both sides of each saddle. Vibrations, and the energies that an outcome or a doubt quotes, are also at those settings. The other energies are single points at those structures, at 600 eV and with harder PAW datasets for most non-metals, in r²SCAN+rVV10, r²SCAN, rev-vdW-DF2 and PBE0-D3(BJ), of which the last three may prefer other structures. The top and the products were also tried as a triplet and with opposed spins, in r²SCAN+rVV10.", "cells": "The film is modelled by 6 periodic cells, with no surface, which were chosen from 9 for a low energy and a wide gap. First the learned potential PET-MAD-S 1.6 quenched them from the melt at a median of about 400 K/ps, with springs to keep hot anions from pairing. r²SCAN, in an earlier build of our DFT code, then aged each by keeping whichever of over 100 local disturbances lowered it, and r²SCAN+rVV10 relaxed it to zero stress. This record uses 3 of them, with their atoms relaxed again in VASP.", "atoms_in_a_cell": {"La": 42, "O": 63}, "check_against_measurements": "These reactions missed our check against the literature, which is thin, and covers only H₂O and H₂ at Si–O, Ge–O, Si–Si and Si–N. With zero-point energies, r²SCAN+rVV10's lowest energies of reaction were 0.5 to 1.6 eV under four measured enthalpies, in silica, a sodium silicate and amorphous silicon, with one sign right. That mean error of 1.1 eV, or 530% of their size, misses both our first mark of 35% and the looser 0.3 eV that replaced it. Looking afterwards, we found each measured value between our lowest and typical ones, so these quickly made cells' most strained bonds are probably weaker than those that such measurements see. Only two of three measured orders were right, as H₂ came out harder to free from silicon than from its nitride. Two barriers met their mark of 25% on average, which says little: H₂'s release from silicon was 36% too high, and SiO₂'s typical barrier for H₂O matched a value that a model only extrapolates from the growth of cracks.", "known_errors": "In 14 such reactions of small molecules, all four functionals put the top too low against CCSD(T), by 0.16 to 0.23 eV on average (12 to 18%). So their agreement doesn't bound the error, and a rate may be 10³ to 10⁴ times too high at 25 °C, though tunnelling would raise the true one. Their energies of reaction were 0.03 to 0.05 eV off (4 to 8%). At 26 bonds in films, none of them a sulphide or selenide, our second DFT code agreed in r²SCAN+rVV10 to about 0.01 eV (1 to 2%). So did a 2×2×2 mesh, but for In₂O₃ and silicon's Si–Si, where it was 0.05 to 0.08 eV higher (3 to 13%). The search can miss the molecule's lowest pose near a bond, which leaves a barrier too low. The rest is by the learned potential. In a cell twice as wide, tops moved by 0.05 eV on average (3%) and products by 0.08 eV (13%), mostly down. The choice of random bonds leaves a typical value unsure by about 0.2 eV (11% of a top, and 27% of an energy of reaction), and a lowest value depends on these cells' few most strained bonds. The search is less sure in a film with a metal. In three of six such cases, twice the effort found a top or products 0.3 to 0.4 eV lower (about half the lowest values' mean size). It moved medians by up to 0.4 eV (45% of their mean size) for H₂O, and by up to 1.9 eV (160%) for HBr in Al₂O₃, so a large molecule's typical values in a dense film mean little.", "definitions": "The molecule H–Y splits across one of the film's bonds M–X, to give M–Y and X–H. Here M is La, X is O, and Y is the molecule's Cl. At a metal, Y usually ends among several cations, of which M is only one and needn't be the nearest, so a film's different bonds can give much the same products. Energies over the free gas include the strain of making room in a cell of fixed volume, which a surface would spare, and which can outweigh the bonds' own energies in a dense film or for a large molecule. The molecule reacts alone, inside the film. A second molecule, a surface, a charge or a radical can lower the barrier greatly. Other reactions, as where H goes to an atom that isn't bonded to M, weren't searched, and may be easier or end lower. These products too may lie lower once they have moved further apart. The top is the path's highest saddle, and the barrier counts from the lowest minimum found before it, which is usually the intact molecule near the bond or bound to M. Its way through the film to that minimum isn't included, and may be the slower step. The potential also proposed other forms of the molecule and of the products near the path's two ends, and the ways between those and the path weren't followed. The energy of reaction is that of the products' lowest form found. Where the film relaxed lower once the gas was taken away, energies count from that. Rates are for one bond, by harmonic transition-state theory, with no tunnelling or back reaction. Only the molecule, M, X and X's own H vibrate, none more softly than 60 cm⁻¹. A prefactor goes with the barrier as given, and so holds the zero-point term. The rate at 1 bar is the rate once there times the chance that a molecule is there, in equilibrium with an ideal gas, and free energies have each gas at 1 bar. The film needn't last at these temperatures.", "search": "The cells have 752 such bonds. The potential searched 24 at random, and 24 more whose tops or products were their cell's lowest in a quicker look at the rest. At the random ones it found the molecule falling apart once it was put there at 23 and products that didn't last at 1. Those counts aren't DFT's.", "summary_eV": {"the lowest top over the free gas": {"note": "Of the 5 bonds studied, the molecule falls apart with no barrier once it's put there at 4 and falls apart from a start with the bond already open at 1. The lowest start from which it falls apart lies about 0.6 eV under the free gas, in r²SCAN+rVV10."}, "the barrier at the bond with the lowest top": {"note": "Of the 5 bonds studied, the molecule falls apart with no barrier once it's put there at 4 and falls apart from a start with the bond already open at 1."}, "the lowest energy of reaction": {"r²SCAN+rVV10": -2.91, "r²SCAN": -2.55, "rev-vdW-DF2": -2.57, "PBE0-D3(BJ)": -3.01, "note": "M and X stay bonded."}, "a typical top over the free gas": {"note": "Of the 3 typical bonds studied, the molecule falls apart with no barrier once it's put there at 3."}, "a typical barrier": {"note": "None is given at a metal, where it would mostly measure dragging a bound molecule from another cation to a crowded bond."}, "a typical energy of reaction": {"r²SCAN+rVV10": -1.66, "r²SCAN": -1.3, "rev-vdW-DF2": -1.39, "PBE0-D3(BJ)": -1.79, "note": "It's over 3 bonds. M and X stay bonded at 3 of them. A doubt at one of them: With the gas taken from the path's start, the film relaxes to a form 0.18 eV over its first, so energies over the bare film may be too high by as much."}}, "methods_agree_on": {"the sign of the lowest energy of reaction": true, "the sign of a typical energy of reaction": true, "the order of their energies of reaction": true}, "bonds": [{"cell": 1, "atoms_M_and_X": [19, 95], "chosen_for": "being typical", "outcome": "Once put beside the bond, the molecule falls apart with no barrier. It was let go from a structure that the potential had relaxed with the molecule held together, which is no minimum, and which r²SCAN+rVV10 at 400 eV puts about 0.4 eV over the free gas. The products' lowest form is 0.10 eV under the path's own end. M and X stay bonded in the products.", "over_the_free_gas_and_the_bare_film_eV": {"products": {"r²SCAN+rVV10": -1.7, "r²SCAN": -1.32, "rev-vdW-DF2": -1.45, "PBE0-D3(BJ)": -1.73}}, "r²SCAN+rVV10": {"zero-point_energies_to_add_eV": {"products": 0.16}, "bare_film": {"M's_neighbours_Å": "O 2.35, O 2.40, O 2.41, O 2.44, O 2.50, O 2.50", "X's_neighbours_Å": "La 2.34, La 2.41, La 2.61, La 2.62", "angles_at_X_from_M_degrees": [95, 98, 110], "distances_Å": {"M–X": 2.41}, "Bader_charges": {"M": 2.06, "X": -1.4}, "gap_at_Γ_eV": {"r²SCAN+rVV10": 3.77, "PBE0-D3(BJ)": 5.65}}, "products": {"distances_Å": {"M–X": 2.91, "M–Y": 2.97, "Y–H": 3.61, "X–H": 0.99}, "Bader_charges": {"M": 2.08, "X": -1.37, "Y": -0.77, "H": 0.59}, "Y's_neighbours_Å": "La 2.93, La 2.97, La 2.97, La 3.04, La 3.10", "other_bonds_changed": {"made": {"La–Cl(Y)": 4}}, "gap_at_Γ_eV": {"r²SCAN+rVV10": 3.78, "PBE0-D3(BJ)": 5.62}}, "atoms_about_M_in_the_products_Å": "La(M) 0.00 0.00 0.00; O 1.30 0.07 -1.94; O 1.98 0.77 1.06; O 1.41 -1.91 0.37; O -1.57 -1.79 0.62; O -1.44 -0.08 -2.04; O(X) -2.33 1.54 0.80; Cl(Y) 0.36 2.92 0.35; H(H) -3.13 2.12 0.74; La -3.33 -0.61 1.89; La -3.35 1.18 -1.66; La -1.30 2.48 2.86; O -4.56 -0.15 -0.09; La -1.85 4.67 -0.45; La 2.43 4.84 -0.56; O -4.72 3.01 -0.18; O 0.17 5.84 -0.27", "rates": {"25 °C": {"free_energy_of_reaction_eV": -1.1}, "400 °C": {"free_energy_of_reaction_eV": -0.51}, "900 °C": {"free_energy_of_reaction_eV": 0.25}}}}, {"cell": 2, "atoms_M_and_X": [4, 97], "chosen_for": "a low top and low products", "outcome": "With the bond already open, the molecule falls apart. It was let go from a structure that the potential had relaxed with the molecule held together, which is no minimum, and which r²SCAN+rVV10 at 400 eV puts about 0.6 eV under the free gas. ", "over_the_free_gas_and_the_bare_film_eV": {"products": {"r²SCAN+rVV10": -2.88, "r²SCAN": -2.52, "rev-vdW-DF2": -2.59, "PBE0-D3(BJ)": -3.06}}, "r²SCAN+rVV10": {"zero-point_energies_to_add_eV": {"products": 0.16}, "film_relaxed_lower_by_eV": 0.09, "bare_film": {"M's_neighbours_Å": "O 2.39, O 2.40, O 2.40, O 2.50, O 2.50, O 2.72, O 2.78", "X's_neighbours_Å": "La 2.35, La 2.58, La 2.58, La 2.78", "angles_at_X_from_M_degrees": [83, 103, 163], "distances_Å": {"M–X": 2.78}, "Bader_charges": {"M": 2.12, "X": -1.39}, "gap_at_Γ_eV": {"r²SCAN+rVV10": 3.61, "PBE0-D3(BJ)": 5.41}}, "products": {"distances_Å": {"M–X": 3.44, "M–Y": 3.21, "Y–H": 2.14, "X–H": 0.97}, "Bader_charges": {"M": 2.09, "X": -1.35, "Y": -0.78, "H": 0.58}, "Y's_neighbours_Å": "La 3.07, La 3.14, La 3.21, La 3.30, La 3.33, La 3.36, La 3.47", "other_bonds_changed": {"made": {"La–O(X)": 3, "La–Cl(Y)": 4, "La–O": 8}, "parted": {"La–O": 7, "La–O(X)": 3}}, "gap_at_Γ_eV": {"r²SCAN+rVV10": 3.75, "PBE0-D3(BJ)": 5.58}}, "atoms_about_M_in_the_products_Å": "La(M) 0.00 0.00 0.00; O -1.76 -1.51 0.68; O 1.41 1.53 -1.22; O 0.76 -1.43 -1.79; O -1.39 1.26 1.55; O 1.58 0.87 1.68; O -1.55 0.78 -1.77; H(H) 0.54 -1.05 2.62; Cl(Y) 1.26 -2.62 1.36; O(X) -0.07 -0.82 3.34; La -2.48 -0.57 2.73; La 0.22 1.68 3.37; La 3.36 -0.55 2.22; O 2.05 -4.61 -0.61; O -1.73 1.04 4.69; O -2.04 -2.51 4.28; La 0.44 -3.05 4.53; O 2.56 -1.97 4.44", "rates": {"25 °C": {"free_energy_of_reaction_eV": -2.28}, "400 °C": {"free_energy_of_reaction_eV": -1.69}, "900 °C": {"free_energy_of_reaction_eV": -0.94}}}}, {"cell": 2, "atoms_M_and_X": [12, 96], "chosen_for": "being typical", "outcome": "Once put beside the bond, the molecule falls apart with no barrier. It was let go from a structure that the potential had relaxed with the molecule held together, which is no minimum, and which r²SCAN+rVV10 at 400 eV puts about 0.8 eV over the free gas. M and X stay bonded in the products.", "over_the_free_gas_and_the_bare_film_eV": {"products": {"r²SCAN+rVV10": -1.46, "r²SCAN": -1.11, "rev-vdW-DF2": -1.18, "PBE0-D3(BJ)": -1.71}}, "r²SCAN+rVV10": {"zero-point_energies_to_add_eV": {"products": 0.14}, "bare_film": {"M's_neighbours_Å": "O 2.39, O 2.42, O 2.43, O 2.46, O 2.50, O 2.82, O 3.11", "X's_neighbours_Å": "La 2.40, La 2.46, La 2.46, La 2.56", "angles_at_X_from_M_degrees": [104, 106, 135], "distances_Å": {"M–X": 2.46}, "Bader_charges": {"M": 2.08, "X": -1.4}, "gap_at_Γ_eV": {"r²SCAN+rVV10": 3.71, "PBE0-D3(BJ)": 5.51}}, "products": {"distances_Å": {"M–X": 2.58, "M–Y": 3.29, "Y–H": 2.56, "X–H": 0.97}, "Bader_charges": {"M": 2.1, "X": -1.33, "Y": -0.78, "H": 0.55}, "Y's_neighbours_Å": "La 2.88, La 3.01, La 3.09, La 3.29, La 3.40", "other_bonds_changed": {"made": {"La–O": 5, "La–Cl(Y)": 3}, "parted": {"La–O": 6, "La(M)–O": 1, "La–O(X)": 1}}, "gap_at_Γ_eV": {"r²SCAN+rVV10": 4.06, "PBE0-D3(BJ)": 5.74}}, "atoms_about_M_in_the_products_Å": "La(M) 0.00 0.00 0.00; O -1.07 1.50 1.44; O 1.30 1.15 -1.62; O -0.77 -1.23 -1.91; O -1.95 -1.39 0.67; O(X) 0.72 -1.19 2.17; O -1.87 1.46 -1.64; H(H) 1.47 -0.63 2.42; Cl(Y) 3.23 -0.03 0.65; La 2.09 -3.26 1.66; La -0.05 -1.44 4.57; La 3.51 1.40 3.14; O 1.78 0.77 4.52", "rates": {"25 °C": {"free_energy_of_reaction_eV": -0.88}, "400 °C": {"free_energy_of_reaction_eV": -0.32}, "900 °C": {"free_energy_of_reaction_eV": 0.39}}}, "doubts": ["Some of these results are doubtful; see the notes after them."], "notes_on_the_results": {"doubts": ["With the gas taken from the path's start, the film relaxes to a form 0.18 eV over its first, so energies over the bare film may be too high by as much."]}}, {"cell": 2, "atoms_M_and_X": [16, 72], "chosen_for": "being typical", "outcome": "Once put beside the bond, the molecule falls apart with no barrier. It was let go from a structure that the potential had relaxed with the molecule held together, which is no minimum, and which r²SCAN+rVV10 at 400 eV puts about 0.5 eV over the free gas. M and X stay bonded in the products.", "over_the_free_gas_and_the_bare_film_eV": {"products": {"r²SCAN+rVV10": -1.82, "r²SCAN": -1.46, "rev-vdW-DF2": -1.55, "PBE0-D3(BJ)": -1.94}}, "r²SCAN+rVV10": {"zero-point_energies_to_add_eV": {"products": 0.13}, "bare_film": {"M's_neighbours_Å": "O 2.26, O 2.34, O 2.42, O 2.44, O 2.45, O 2.82", "X's_neighbours_Å": "La 2.41, La 2.43, La 2.47, La 2.82, La 2.82", "angles_at_X_from_M_degrees": [81, 85, 93, 175], "distances_Å": {"M–X": 2.82}, "Bader_charges": {"M": 2.0, "X": -1.39}, "gap_at_Γ_eV": {"r²SCAN+rVV10": 3.71, "PBE0-D3(BJ)": 5.51}}, "products": {"distances_Å": {"M–X": 2.67, "M–Y": 3.08, "Y–H": 2.8, "X–H": 1.06}, "Bader_charges": {"M": 2.04, "X": -1.41, "Y": -0.77, "H": 0.62}, "Y's_neighbours_Å": "La 2.87, La 3.00, La 3.02, La 3.08, La 3.25", "other_bonds_changed": {"made": {"La–Cl(Y)": 4, "La–O": 3}, "parted": {"La–O": 3}}, "gap_at_Γ_eV": {"r²SCAN+rVV10": 3.87, "PBE0-D3(BJ)": 5.72}}, "atoms_about_M_in_the_products_Å": "La(M) 0.00 0.00 0.00; O -1.93 -0.83 0.98; O 1.01 -1.44 -1.59; O 1.67 -1.09 1.40; O 0.66 1.79 -1.59; O -1.68 -0.38 -1.90; O(X) -1.75 1.93 0.57; Cl(Y) 1.46 2.48 1.09; H(H) -1.32 2.81 0.98; La -1.91 0.70 2.88; La -3.51 0.51 -0.61; La -1.09 3.53 -1.44; La 2.71 3.13 -1.56; O -1.03 4.19 1.32; La 2.47 2.23 3.77; O -2.77 2.86 3.43; La -3.66 3.94 1.35", "rates": {"25 °C": {"free_energy_of_reaction_eV": -1.25}, "400 °C": {"free_energy_of_reaction_eV": -0.64}, "900 °C": {"free_energy_of_reaction_eV": 0.16}}}}, {"cell": 3, "atoms_M_and_X": [31, 66], "chosen_for": "a low top", "outcome": "Once put beside the bond, the molecule falls apart with no barrier. It was let go from a structure that the potential had relaxed with the molecule held together, which is no minimum, and which r²SCAN+rVV10 at 400 eV puts about 0.6 eV under the free gas. M and X stay bonded in the products.", "over_the_free_gas_and_the_bare_film_eV": {"products": {"r²SCAN+rVV10": -2.91, "r²SCAN": -2.55, "rev-vdW-DF2": -2.57, "PBE0-D3(BJ)": -3.01}}, "r²SCAN+rVV10": {"zero-point_energies_to_add_eV": {"products": 0.15}, "bare_film": {"M's_neighbours_Å": "O 2.28, O 2.33, O 2.37, O 2.41, O 2.64", "X's_neighbours_Å": "La 2.33, La 2.33, La 2.37", "angles_at_X_from_M_degrees": [104, 141], "distances_Å": {"M–X": 2.33}, "Bader_charges": {"M": 2.06, "X": -1.37}, "gap_at_Γ_eV": {"r²SCAN+rVV10": 3.56, "PBE0-D3(BJ)": 5.41}}, "products": {"distances_Å": {"M–X": 2.48, "M–Y": 3.24, "Y–H": 2.33, "X–H": 0.98}, "Bader_charges": {"M": 2.08, "X": -1.34, "Y": -0.8, "H": 0.57}, "Y's_neighbours_Å": "La 3.09, La 3.22, La 3.24, La 3.26, La 3.40", "other_bonds_changed": {"made": {"La–Cl(Y)": 3, "La–O": 3}, "parted": {"La–O": 3}}, "gap_at_Γ_eV": {"r²SCAN+rVV10": 3.72, "PBE0-D3(BJ)": 5.57}}, "atoms_about_M_in_the_products_Å": "La(M) 0.00 0.00 0.00; O -0.36 1.82 -1.34; O -0.92 -1.62 -1.42; O 1.39 -0.64 1.86; O 2.20 -0.57 -0.98; O(X) -0.94 1.29 1.90; H(H) -1.44 0.54 2.29; Cl(Y) -2.25 -1.57 1.73; La 1.16 1.46 3.44; O -0.28 -0.17 4.70; La -2.70 2.91 2.65; O -0.72 3.18 4.18; O -3.58 1.28 4.17", "rates": {"25 °C": {"free_energy_of_reaction_eV": -2.31}, "400 °C": {"free_energy_of_reaction_eV": -1.71}, "900 °C": {"free_energy_of_reaction_eV": -0.95}}}}], "run_times": ["r²SCAN+rVV10 relaxation of the film alone, in VASP, 3 runs (105 atoms): 700 to 2,039 s each on 16 vCPUs (AMD EPYC).", "a search for the reaction's paths with the learned potential PET-MAD and D3(BJ), 3 runs (107 atoms): 4,700 to 5,078 s each on 8 vCPUs (AMD EPYC).", "r²SCAN+rVV10 search for the saddle and its two sides, in VASP, with the learned potential PET-MAD choosing the steps, 5 runs (107 atoms): 1,634 to 3,634 s each on 16 vCPUs (AMD EPYC, Intel Xeon).", "r²SCAN+rVV10 relaxation of the products, in VASP, with the learned potential PET-MAD choosing the steps, 5 runs (107 atoms): 813 to 6,855 s each on 16 vCPUs (AMD EPYC).", "single points in r²SCAN+rVV10, then rev-vdW-DF2, then r²SCAN, then PBE0-D3(BJ), in VASP, 10 runs (2 to 107 atoms): 176 to 16,550 s each on 16 vCPUs (AMD EPYC, Intel Xeon).", "r²SCAN+rVV10 vibrations of the reacting atoms, by finite differences, in VASP, 10 runs (105 to 107 atoms): 2,853 to 7,696 s each on 16 vCPUs (AMD EPYC, Intel Xeon).", "r²SCAN+rVV10 single points with no spin, opposed spins and as a triplet, in VASP, 5 runs (107 atoms): 2,600 to 4,942 s each on 16 vCPUs (AMD EPYC, Intel Xeon).", "r²SCAN+rVV10 relaxation of the film once the gas is taken out, in VASP, with the learned potential PET-MAD choosing the steps, 5 runs (105 atoms): 2,176 to 13,281 s each on 16 vCPUs (AMD EPYC, Intel Xeon).", "r²SCAN+rVV10 relaxation and vibrations of the free gas, in VASP (2 atoms): 303 s on 16 vCPUs (Intel Xeon)."]}